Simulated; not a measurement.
{"formula": "Ni2MnAl", "space_group": "P4/mmm", "property": "electric field gradients and quadrupole couplings", "method": {"name": "r²SCAN", "program": "our DFT code", "known_error": "In our tests on 74 crystals, none a known magnet or with a U, 83 quadrupole couplings lay typically 10% from the measured ones, but small ones can be far off, and in four salts with nearly degenerate d orbitals Fe's Mössbauer splittings were mostly 1.6 to 3 times too large."}, "notes": ["The gradients are for atoms at rest. Vzz is the tensor's principal value of largest size. A coupling is the size of eQVzz/h, for the isotope's tabulated quadrupole moment Q (Stone, IAEA, INDC(NDS)-0833, 2021).", "The gradient at Ni is less sure than the known error says. In our repeats of gradients over 0.3 × 10²¹ V/m² that passed our other checks, our DFT code's and VASP's sizes differed by over a quarter at 17 of 48 sites of Ni and 12 of 44 of Ir, against 4% of all others.", "The gradients are those of the magnetic state, whose order, uneven filling of the orbitals or slight distortion can give a site a gradient or an asymmetry that the structure's symmetry forbids. Where it makes a site's atoms differ, the largest is given. An NQR line leaves out the hyperfine field of that order, which would split it.", "The remaining notes are on the crystal's structure and ground state.", "r²SCAN can give a metal moments that are too large, or that the real one lacks, and can choose the wrong order."], "caution": "Some of these results are doubtful; see the notes after them.", "values": {"sites": {"Ni": {"Vzz_1e21_V_per_m2": 2.77, "asymmetry": 0.0, "isotope": "61Ni", "quadrupole_coupling_size_MHz": 10.9, "highest_NQR_line_MHz": 5.43}, "Mn": {"Vzz_1e21_V_per_m2": -2.27, "asymmetry": 0.0, "isotope": "55Mn", "quadrupole_coupling_size_MHz": 18.1, "highest_NQR_line_MHz": 5.43}, "Al": {"Vzz_1e21_V_per_m2": 0.96, "asymmetry": 0.0, "Vzz_axis": "along c", "isotope": "27Al", "quadrupole_coupling_size_MHz": 3.4, "highest_NQR_line_MHz": 1.02}}}, "structure": {"cell": {"a": 3.89, "c": 3.174}, "sites": [["Ni", "2e", 0, 0.5, 0.5], ["Mn", "1a", 0, 0, 0], ["Al", "1c", 0.5, 0.5, 0]], "relaxed_in": "r²SCAN", "starting_structure": "a calculated one from the Open Quantum Materials Database"}, "ground_state": {"method": "r²SCAN", "program": "our DFT code", "energy_above_hull_meV_per_atom": 24, "magnetic_order": "ferromagnetic"}, "notes_on_the_results": {"notes": ["By Löwdin's projections, Al's p orbital along the axis of Vzz holds 0.81 electrons, and the two across it 0.95 each on average. These counts move charge from anions to cations, so they compare only between sites with like neighbours, and to about 0.03 electron. In our tests an imbalance of under 0.2 electron followed the gradient poorly.", "At Ni and Mn, a coarser mesh of k-points may change the gradient by up to a quarter, or by 0.04 × 10²¹ V/m² where it is small.", "The remaining notes are on the crystal's structure and ground state.", "The crystal lies 24 meV per atom above another structure of this formula, one built by analogy with a form of Ni₂MnGa, in space group I4/mmm.", "Another structure of this formula, one from the Materials Project in space group Fm-3m, lies 20 meV per atom below the crystal."]}, "run_times": {"this_property": ["Our DFT code, r²SCAN single point with electric field gradients, 2 runs (4 atoms, spin-polarised): 29 s (8,100 k-points) and 83 s (20,000 k-points) on 16 vCPUs (Intel Xeon).", "Our DFT code, r²SCAN single point (4 atoms, 4,320 k-points, spin-polarised): 1.8 min on 4 vCPUs (Intel Xeon).", "Together these used 37 vCPU-minutes."]}}